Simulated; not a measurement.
{"formula": "Ca2PdSn2", "space_group": "P4/mbm", "property": "Mössbauer parameters", "of": {"nucleus": "119Sn"}, "method": {"name": "r²SCAN", "program": "dft", "known_error": "In our tests its isomer shifts missed 27 measured ones by 0.12 mm/s on average, and its splittings were typically a quarter off, and too large for tin(II)."}, "notes": ["The parameters are for atoms at rest. Velocities are for the γ ray of 23.87 keV. The splitting has the sign of eQVzz, for the excited level's tabulated quadrupole moment Q of −132 mb (Stone, IAEA, INDC(NDS)-0833, 2021).", "The isomer shift is against CaSnO₃ or SnO₂, from the density at the nucleus by a straight line that is fitted to the measured shifts of 27 sites. How well it ranks similar crystals hasn't been tested.", "Spin–orbit coupling is left out, which can move the gradients at and beside Sn. In our tests it moved some heavy elements' by next to nothing, and Bi's in Bi₂Se₃ by over half."], "caution": "The crystal's structure or ground state is in some doubt; see the notes after the results.", "structure": {"cell": {"a": 7.204, "c": 4.912}, "sites": [["Ca", "4g", 0.1659, 0.6659, 0], ["Pd", "2b", 0, 0, 0.5], ["Sn", "4h", 0.3549, 0.8549, 0.5]], "relaxed_in": "r²SCAN", "starting_structure": "a calculated one from the Alexandria database"}, "values": {"sites": {"Sn": {"isomer_shift_mm_per_s": 1.89, "quadrupole_splitting_mm_per_s": 1.62, "Vzz_1e21_V_per_m2": -18.7, "asymmetry": 0.54, "Vzz_axis": "along c"}}}, "ground_state": {"method": "r²SCAN", "program": "dft", "energy_above_hull_meV_per_atom": 89, "magnetic_order": "none"}, "notes_on_the_results": {"notes": ["By Löwdin's projections, Sn's valence shell holds 1.41 s and 3.15 p electrons, of which the p orbital along the axis of Vzz holds 1.28 electrons, and the two across it 0.93 each on average. These counts move charge from anions to cations, so they compare only between sites with like neighbours, and to about 0.03 electron. In our tests such counts followed large changes of a gradient, but not always those of about 10%. In a few test crystals an s electron was worth about +3.6 mm/s of shift, and a p electron −0.4.", "The remaining notes are on the crystal's structure and ground state.", "Another structure of this formula, one from OQMD in space group C2/m, lies 83 meV per atom below the crystal."]}, "run_times": {"this_property": ["r²SCAN single point with electric field gradients, 2 runs (10 atoms): 12 s (784 k-points) and 18 s (1,536 k-points) on 16 vCPUs (Intel Xeon).", "r²SCAN single point (10 atoms, 350 k-points): 44 s on 4 vCPUs (Intel Xeon).", "Together these used 11 vCPU-minutes."]}}